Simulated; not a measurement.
{"material": "amorphous Sn₄₃In₂₈Zn₁₇Ga₁₂ oxide", "family": "amorphous oxide semiconductors", "design": {"base": "Sn", "second": "Zn", "second_percent": 17, "third": "In", "third_percent": 28, "fourth": "Ga", "fourth_percent": 12}, "nominal_atomic_percent": {"Ga": 4.56, "In": 10.65, "O": 61.98, "Sn": 16.35, "Zn": 6.46}, "method": "One cell of this glass, which learned potentials quenched from the melt and DFT then relaxed. One cell's values scatter about the glass's. Springs kept the hot anions from pairing. So fast a quench leaves more disorder than a real glass has, and the composition may really crystallise or unmix. VASP then calculated the cells in r²SCAN+rVV10 at one k-point, without spin. A cell counts as relaxed if no force is over 0.15 eV/Å. A learned potential proposes how the ions follow a strain or a field, and directions in which it slides are pinned. That can leave one cell's modulus a fifth too high. The moduli are Voigt's averages, an upper bound. Neighbours are counted within 1.32 times the cation's usual distance to its three nearest anions, and their means are over the cations. The mean bond length averages each kind of bond's median. The formation energy is from the elements' crystals and molecules, whose runs had their own cutoff and k-meshes, with no correction. The electrons' responses are plain r²SCAN's. ε∞ is from our DFT code, by perturbation theory on a 3×3×3 mesh, with the cells as VASP had relaxed them. The ions' part of κ is VASP's, with Born charges from a finite field at one k-point. The spectrum is VASP's, of independent electrons on a 3×3×3 mesh, with the empty bands raised by HSE06's shift. Tauc's line is fitted where α is 30,000 to 200,000 per cm, and no gap is given where it ends well below the cells' lowest transitions. The index is at 633 nm, from our DFT code's ε∞, with that spectrum's dispersion.", "check_against_measurements": {"summary": "Against measurements on dense films and bulk glasses of oxides and oxynitrides, this method's mean error, and its root-mean-square error in a change, were: density 1% low and 5% (45 cases); Young's modulus 18% low and 21% (29 cases); index 1% high and 3% (34 cases); dielectric constant κ 3% low and 37% (76 cases); Tauc gap 13% low and 23% (31 cases, and 1 with no value). Over amorphous materials of all sorts, they were 1% high and 2% for 50 bond lengths, and 1% high and 13% for 53 coordination numbers. No formation energy or thermal conductivity was compared. Those cases had ε∞ from VASP's finite field at one k-point, so the index and κ with our DFT code's ε∞ haven't been compared with measurements.", "properties": {"density": {"bar": "met", "least_change_taken_as_resolved": "12%"}, "Young's modulus": {"bar": "missed, with an error in a change of 21% (23% among films), against a bar of 11% and 64% for predicting no change", "least_change_taken_as_resolved": "26%"}, "refractive index": {"bar": "missed, with an error in a change of 4.1% among films, against a bar of 3.5% and 19% for predicting no change", "least_change_taken_as_resolved": "7%"}, "dielectric constant κ": {"bar": "missed, with an error in a change of 37% (45% among films), against a bar of 15% and 90% for predicting no change", "least_change_taken_as_resolved": "57%"}, "mean bond length": {"bar": "missed, with an error in a change of 2.7% among films, against a bar of 2% and 22% for predicting no change", "least_change_taken_as_resolved": "4%"}, "mean coordination number": {"bar": "missed, with an error in a change of 13% (15% among films), against a bar of 10% and 69% for predicting no change", "least_change_taken_as_resolved": "17%"}}}, "atoms_in_the_cell": {"Ga": 5, "In": 11, "O": 62, "Sn": 16, "Zn": 6}, "density_g_per_cm3": 6.421, "youngs_modulus_gpa": 114.005, "mean_coordination": 5.342, "mean_bond_length_angstrom": 2.06, "formation_energy_ev_per_atom": -1.777, "static_dielectric_constant": 15.098, "refractive_index": 2.136, "bulk_modulus_gpa": 102.759, "shear_modulus_gpa": 43.345, "electronic_dielectric_constant": 4.296, "hse06_gap_between_levels_at_gamma_ev": 2.068, "failures": [], "structure_from_the_learned_potential": {"cubic_cell_side_angstrom": 10.831, "positions_angstrom": {"Ga": [[4.643, 6.932, 6.41], [9.506, 6.476, 6.697], [2.829, 5.518, 0.867], [6.745, 5.26, 6.081], [7.205, 10.006, 10.759]], "In": [[8.19, 6.146, 3.066], [9.114, 4.406, 0.232], [6.921, 1.768, 2.09], [6.21, 2.351, 8.517], [1.53, 10.26, 9.988], [7.89, 7.209, 9.627], [9.724, 9.631, 7.77], [1.003, 0.459, 2.343], [10.11, 8.472, 0.784], [4.143, 0.613, 5.143], [3.586, 4.534, 8.728]], "O": [[9.616, 4.884, 2.191], [3.587, 9.949, 2.34], [2.33, 0.893, 0.452], [7.43, 5.296, 9.982], [4.122, 7.416, 3.139], [7.596, 9.809, 6.926], [7.591, 1.42, 3.956], [0.383, 5.972, 7.188], [10.025, 6.474, 10.548], [7.359, 4.723, 4.42], [2.252, 4.198, 4.126], [3.491, 9.374, 10.351], [8.435, 5.033, 7.075], [9.765, 7.591, 2.621], [5.945, 3.67, 6.844], [8.577, 10.422, 9.353], [8.273, 2.431, 9.113], [1.92, 5.238, 9.926], [9.045, 9.838, 4.604], [0.251, 3.076, 6.576], [6.17, 8.562, 9.393], [10.716, 10.531, 0.689], [2.917, 7.249, 5.82], [0.894, 9.316, 3.052], [10.7, 1.507, 3.844], [4.4, 8.827, 7.435], [5.702, 9.94, 4.659], [1.731, 6.814, 1.528], [6.965, 7.955, 3.481], [2.075, 10.561, 7.992], [5.08, 3.589, 9.825], [8.058, 0.579, 0.888], [5.348, 0.938, 7.082], [8.328, 2.27, 6.29], [0.615, 6.52, 4.338], [4.923, 5.472, 5.226], [2.481, 1.491, 3.327], [4.345, 4.654, 1.948], [7.3, 3.451, 1.016], [0.293, 1.292, 9.258], [10.337, 2.568, 0.632], [8.944, 7.267, 5.158], [2.434, 2.677, 8.866], [0.188, 8.706, 9.584], [4.322, 6.249, 10.752], [9.137, 7.627, 8.062], [6.512, 6.07, 1.835], [4.739, 6.219, 8.141], [5.825, 0.381, 9.75], [2.775, 9.95, 5.156], [4.871, 1.809, 1.561], [2.829, 4.525, 6.846], [10.416, 4.102, 9.267], [2.69, 1.927, 6.014], [8.09, 8.454, 0.407], [4.86, 2.514, 4.277], [0.312, 8.652, 6.319], [6.513, 7.192, 6.321], [2.311, 7.642, 8.49], [5.924, 9.99, 1.31], [10.43, 0.484, 6.727], [2.157, 3.712, 1.15]], "Sn": [[9.421, 1.102, 10.389], [5.914, 4.808, 0.425], [7.363, 8.75, 5.244], [9.263, 0.972, 5.069], [1.142, 3.05, 10.333], [10.529, 8.397, 4.355], [1.791, 5.587, 5.601], [1.355, 1.557, 7.435], [9.394, 3.341, 7.644], [5.901, 10.095, 7.981], [5.295, 8.967, 2.927], [0.62, 6.654, 9.135], [2.304, 8.965, 6.76], [4.212, 0.107, 0.669], [3.521, 2.988, 2.658], [4.208, 7.757, 9.355]], "Zn": [[0.321, 5.911, 2.458], [1.297, 2.553, 4.664], [4.15, 3.618, 5.774], [5.232, 5.838, 3.345], [2.473, 8.274, 2.709], [6.839, 2.86, 5.025]]}}, "structure_relaxed_by_dft": {"cubic_cell_side_angstrom": 10.818, "positions_angstrom": {"Ga": [[4.637, 6.929, 6.4], [9.494, 6.475, 6.692], [2.838, 5.531, 0.863], [6.741, 5.258, 6.091], [7.198, 9.974, 10.754]], "In": [[8.193, 6.121, 3.07], [9.122, 4.365, 0.242], [6.885, 1.74, 2.096], [6.206, 2.358, 8.521], [1.521, 10.237, 9.958], [7.881, 7.179, 9.618], [9.706, 9.625, 7.759], [0.965, 0.48, 2.334], [10.117, 8.431, 0.79], [4.138, 0.621, 5.144], [3.591, 4.52, 8.71]], "O": [[9.615, 4.846, 2.196], [3.555, 9.96, 2.298], [2.309, 0.952, 0.397], [7.429, 5.261, 9.969], [4.1, 7.421, 3.115], [7.584, 9.815, 6.907], [7.585, 1.411, 3.959], [0.384, 5.95, 7.19], [10.016, 6.441, 10.524], [7.393, 4.709, 4.442], [2.252, 4.205, 4.106], [3.483, 9.383, 10.326], [8.426, 5.03, 7.104], [9.749, 7.567, 2.622], [5.926, 3.671, 6.851], [8.544, 10.419, 9.33], [8.267, 2.435, 9.13], [1.955, 5.246, 9.911], [9.03, 9.828, 4.599], [0.26, 3.092, 6.562], [6.169, 8.563, 9.391], [10.711, 10.496, 0.68], [2.902, 7.233, 5.815], [0.87, 9.325, 3.05], [10.663, 1.52, 3.833], [4.401, 8.821, 7.42], [5.686, 9.948, 4.646], [1.707, 6.818, 1.513], [6.928, 7.943, 3.472], [2.081, 10.556, 7.967], [5.069, 3.579, 9.832], [8.052, 0.567, 0.903], [5.338, 0.947, 7.076], [8.324, 2.271, 6.308], [0.597, 6.503, 4.344], [4.928, 5.47, 5.206], [2.456, 1.497, 3.305], [4.345, 4.661, 1.944], [7.296, 3.429, 1.035], [0.279, 1.266, 9.229], [10.358, 2.513, 0.671], [8.921, 7.262, 5.148], [2.441, 2.66, 8.841], [0.179, 8.682, 9.562], [4.347, 6.277, 10.757], [9.099, 7.634, 8.044], [6.528, 6.059, 1.831], [4.74, 6.211, 8.134], [5.79, 0.397, 9.746], [2.774, 9.939, 5.134], [4.844, 1.824, 1.543], [2.841, 4.527, 6.832], [10.447, 4.052, 9.291], [2.69, 1.933, 5.994], [8.098, 8.428, 0.41], [4.86, 2.51, 4.253], [0.309, 8.636, 6.309], [6.512, 7.197, 6.322], [2.315, 7.651, 8.491], [5.908, 10.001, 1.316], [10.432, 0.48, 6.702], [2.15, 3.721, 1.162]], "Sn": [[9.405, 1.092, 10.385], [5.919, 4.79, 0.434], [7.347, 8.746, 5.229], [9.242, 0.975, 5.073], [1.188, 2.955, 10.359], [10.51, 8.386, 4.349], [1.78, 5.57, 5.599], [1.358, 1.56, 7.416], [9.398, 3.342, 7.657], [5.897, 10.093, 7.973], [5.266, 8.979, 2.921], [0.642, 6.632, 9.131], [2.303, 8.958, 6.74], [4.201, 0.135, 0.632], [3.508, 2.998, 2.658], [4.21, 7.752, 9.347]], "Zn": [[0.33, 5.873, 2.469], [1.275, 2.558, 4.651], [4.151, 3.618, 5.753], [5.23, 5.857, 3.333], [2.447, 8.283, 2.688], [6.832, 2.855, 5.024]]}}, "run_times": ["r²SCAN response to a field in our DFT code, 4 runs (97 to 100 atoms): 27 to 39 s each on one H100."]}